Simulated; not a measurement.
{"series": "Sn on In in InAs", "what_changes": "the dopant's concentration, and with it the shape of its ordered array", "about": "These values are gathered from the members' own records, and the series may have further members that aren't given here. A pair of members is compared in the methods that have both. The methods disagree on it if two put it in opposite orders, each by more than any stated margin, and it's otherwise too close to tell if one is within that margin. Signs are counted likewise. A percentage is null where the mean size is within the margin. Agreement between methods doesn't show that they're right.", "quantities": [{"quantity": "free electrons for each dopant, with holes negative", "methods_and_checks": ["Plane-wave PAW calculations in VASP 6.6.1 (our patched build) of ordered supercells with the undoped lattice, on r²SCAN's structures (with rVV10 in a layered host), with no spin–orbit coupling. Our own script unfolds their bands onto the host's."], "members": [{"member": "1.56% of the In sites (2.8×10²⁰ cm⁻³)", "note": "In r²SCAN, TASK and LAK its effect on the Fermi level is uncertain.", "r²SCAN": 1.0, "TASK": 1.0, "LAK": 1.0}, {"member": "3.12% of the In sites (5.6×10²⁰ cm⁻³)", "note": "In HSE06, r²SCAN, TASK and LAK its effect on the Fermi level is uncertain.", "HSE06": 1.0, "r²SCAN": 1.0, "TASK": 1.0, "LAK": 1.0}, {"member": "3.7% of the In sites (6.6×10²⁰ cm⁻³)", "note": "In HSE06, r²SCAN, TASK and LAK its effect on the Fermi level is uncertain.", "HSE06": 1.0, "r²SCAN": 1.0, "TASK": 1.0, "LAK": 1.0}, {"member": "6.25% of the In sites (1.1×10²¹ cm⁻³)", "note": "In TASK and LAK it mixes so much with the band that its mass is rough.", "HSE06": 1.0, "r²SCAN": 1.0, "TASK": 1.0, "LAK": 1.0}], "agreement": {"margin": 0.15, "all methods": {"on_each_member's_sign": {"agree": 4, "disagree": 0}, "on_each_pair's_order": {"agree": 0, "disagree": 0, "too_close_to_tell": 6}}, "TASK against r²SCAN": {"on_each_member's_sign": {"agree": 4, "disagree": 0}, "on_each_pair's_order": {"agree": 0, "disagree": 0, "too_close_to_tell": 6}, "mean_difference": 0.0, "mean_absolute_difference_as_percent_of_the_mean_size": 0.0, "mean_absolute_difference_in_changes_between_members_as_percent_of_their_mean_size": null}, "LAK against r²SCAN": {"on_each_member's_sign": {"agree": 4, "disagree": 0}, "on_each_pair's_order": {"agree": 0, "disagree": 0, "too_close_to_tell": 6}, "mean_difference": 0.0, "mean_absolute_difference_as_percent_of_the_mean_size": 0.0, "mean_absolute_difference_in_changes_between_members_as_percent_of_their_mean_size": null}, "HSE06 against r²SCAN": {"on_each_member's_sign": {"agree": 3, "disagree": 0}, "on_each_pair's_order": {"agree": 0, "disagree": 0, "too_close_to_tell": 3}, "mean_difference": 0.0, "mean_absolute_difference_as_percent_of_the_mean_size": 0.0, "mean_absolute_difference_in_changes_between_members_as_percent_of_their_mean_size": null}}}, {"quantity": "the change in the gap between the host's band edges, at the undoped lattice, in eV", "methods_and_checks": ["Plane-wave PAW calculations in VASP 6.6.1 (our patched build) of ordered supercells with the undoped lattice, on r²SCAN's structures (with rVV10 in a layered host), with no spin–orbit coupling. Our own script unfolds their bands onto the host's. None of these functionals has the carriers' dynamical screening, which narrows a real doped crystal's gap, and only the hybrid has part of their exchange. The gap's narrowing by carriers missed our check: for Si in β-Ga₂O₃ and Zn in GaAs, HSE06 gave only about 12% of that inferred from measurements, and the meta-GGAs about 5%. For 11 isovalent dopants in tetrahedral hosts and In₂O₃, HSE06's change of gap, with the lattice free, always had the measured sign, and a median error of 0.02 eV, or 18% (15 to 34% in the meta-GGAs). It missed our check on the differences between one host's dopants. The array's shape matters. For 147 dopants in two shapes of cell, scaled to one concentration, r²SCAN's change of gap differed by a median of 0.012 eV (28% of it), and for one in ten by over 0.04 eV, or more than its own size. The edges are the host's own, at Γ and at Γ, and each is the mean of any states that the dopant splits, at one k-point of the cell. Its own states, a split-off one or another valley may lie further into the gap."], "members": [{"member": "1.56% of the In sites (2.8×10²⁰ cm⁻³)", "note": "In r²SCAN, TASK and LAK its effect on the Fermi level is uncertain.", "r²SCAN": -0.032, "TASK": -0.048, "LAK": -0.038}, {"member": "3.12% of the In sites (5.6×10²⁰ cm⁻³)", "note": "In HSE06, r²SCAN, TASK and LAK its effect on the Fermi level is uncertain.", "HSE06": -0.077, "r²SCAN": -0.053, "TASK": -0.081, "LAK": -0.062}, {"member": "3.7% of the In sites (6.6×10²⁰ cm⁻³)", "note": "In HSE06, r²SCAN, TASK and LAK its effect on the Fermi level is uncertain.", "HSE06": -0.114, "r²SCAN": -0.073, "TASK": -0.111, "LAK": -0.086}, {"member": "6.25% of the In sites (1.1×10²¹ cm⁻³)", "note": "In TASK and LAK it mixes so much with the band that its mass is rough.", "HSE06": -0.13, "r²SCAN": -0.088, "TASK": -0.135, "LAK": -0.103}], "agreement": {"margin": 0.01, "all methods": {"on_each_member's_sign": {"agree": 4, "disagree": 0}, "on_each_pair's_order": {"agree": 6, "disagree": 0}}, "TASK against r²SCAN": {"on_each_member's_sign": {"agree": 4, "disagree": 0}, "on_each_pair's_order": {"agree": 6, "disagree": 0}, "mean_difference": -0.0323, "mean_absolute_difference_as_percent_of_the_mean_size": 52.4, "mean_absolute_difference_in_changes_between_members_as_percent_of_their_mean_size": 54.8}, "LAK against r²SCAN": {"on_each_member's_sign": {"agree": 4, "disagree": 0}, "on_each_pair's_order": {"agree": 6, "disagree": 0}, "mean_difference": -0.0107, "mean_absolute_difference_as_percent_of_the_mean_size": 17.5, "mean_absolute_difference_in_changes_between_members_as_percent_of_their_mean_size": 16.5}, "HSE06 against r²SCAN": {"on_each_member's_sign": {"agree": 3, "disagree": 0}, "on_each_pair's_order": {"agree": 3, "disagree": 0}, "mean_difference": -0.0357, "mean_absolute_difference_as_percent_of_the_mean_size": 50.0, "mean_absolute_difference_in_changes_between_members_as_percent_of_their_mean_size": 51.4}}}, {"quantity": "the Fermi level's depth into the conduction band, in eV", "methods_and_checks": ["Plane-wave PAW calculations in VASP 6.6.1 (our patched build) of ordered supercells with the undoped lattice, on r²SCAN's structures (with rVV10 in a layered host), with no spin–orbit coupling. Our own script unfolds their bands onto the host's. The rise of the absorption edge, or of the Fermi level over the valence edge, missed our check: for 10 donors in oxides and GaN, HSE06's was always above the measured one, by a median of 0.24 eV, or 82%, and the meta-GGAs' by 0.23 to 0.29 eV. It had the right order in 39 of the 41 pairs of one lab's samples that differ by over 0.05 eV. Between two shapes of cell, for 120 donors and acceptors in r²SCAN, the dopant's effect on the Fermi level differed by a median of 0.006 eV (2% of its depth), and for one in ten by over 0.04 eV (9%). Its effect on the mass differed by under 4% of the mass for nine in ten."], "members": [{"member": "1.56% of the In sites (2.8×10²⁰ cm⁻³)", "note": "In r²SCAN, TASK and LAK its effect on the Fermi level is uncertain.", "r²SCAN": 1.195, "TASK": 1.129, "LAK": 1.068}, {"member": "3.12% of the In sites (5.6×10²⁰ cm⁻³)", "note": "In HSE06, r²SCAN, TASK and LAK its effect on the Fermi level is uncertain.", "HSE06": 1.362, "r²SCAN": 1.302, "TASK": 1.244, "LAK": 1.172}, {"member": "3.7% of the In sites (6.6×10²⁰ cm⁻³)", "note": "In HSE06, r²SCAN, TASK and LAK its effect on the Fermi level is uncertain.", "HSE06": 1.427, "r²SCAN": 1.377, "TASK": 1.344, "LAK": 1.258}, {"member": "6.25% of the In sites (1.1×10²¹ cm⁻³)", "note": "In TASK and LAK it mixes so much with the band that its mass is rough.", "HSE06": 1.439, "r²SCAN": 1.377, "TASK": 1.277, "LAK": 1.228}], "agreement": {"margin": 0.03, "all methods": {"on_each_member's_sign": {"agree": 4, "disagree": 0}, "on_each_pair's_order": {"agree": 5, "disagree": 0, "too_close_to_tell": 1}}, "TASK against r²SCAN": {"on_each_member's_sign": {"agree": 4, "disagree": 0}, "on_each_pair's_order": {"agree": 5, "disagree": 0, "too_close_to_tell": 1}, "mean_difference": -0.0643, "mean_absolute_difference_as_percent_of_the_mean_size": 4.9, "mean_absolute_difference_in_changes_between_members_as_percent_of_their_mean_size": 33.7}, "LAK against r²SCAN": {"on_each_member's_sign": {"agree": 4, "disagree": 0}, "on_each_pair's_order": {"agree": 5, "disagree": 0, "too_close_to_tell": 1}, "mean_difference": -0.131, "mean_absolute_difference_as_percent_of_the_mean_size": 10.0, "mean_absolute_difference_in_changes_between_members_as_percent_of_their_mean_size": 15.0}, "HSE06 against r²SCAN": {"on_each_member's_sign": {"agree": 3, "disagree": 0}, "on_each_pair's_order": {"agree": 2, "disagree": 0, "too_close_to_tell": 1}, "mean_difference": 0.0573, "mean_absolute_difference_as_percent_of_the_mean_size": 4.2, "mean_absolute_difference_in_changes_between_members_as_percent_of_their_mean_size": 16.0}}}, {"quantity": "the electrons' optical mass, in free electron masses", "methods_and_checks": ["Plane-wave PAW calculations in VASP 6.6.1 (our patched build) of ordered supercells with the undoped lattice, on r²SCAN's structures (with rVV10 in a layered host), with no spin–orbit coupling. Our own script unfolds their bands onto the host's. The masses missed our check against measured plasma energies: for 10 pairs of host and dopant, HSE06's median error was 32%, and the meta-GGAs' 19 to 34%. In HSE06, Mo in In₂O₃ got no mass, and counts as a miss. P in Ge was within 1%, Sn in In₂O₃ about 10% too light, C in GaAs 45% too heavy, and Nb in SrTiO₃ 65% too light. Two labs' masses for Al in ZnO themselves differ by a factor of 1.8. Between two shapes of cell, for 120 donors and acceptors in r²SCAN, the dopant's effect on the Fermi level differed by a median of 0.006 eV (2% of its depth), and for one in ten by over 0.04 eV (9%). Its effect on the mass differed by under 4% of the mass for nine in ten."], "members": [{"member": "1.56% of the In sites (2.8×10²⁰ cm⁻³)", "note": "In r²SCAN, TASK and LAK its effect on the Fermi level is uncertain.", "r²SCAN": 0.243, "TASK": 0.274, "LAK": 0.255}, {"member": "3.12% of the In sites (5.6×10²⁰ cm⁻³)", "note": "In HSE06, r²SCAN, TASK and LAK its effect on the Fermi level is uncertain.", "HSE06": 0.236, "r²SCAN": 0.246, "TASK": 0.279, "LAK": 0.262}, {"member": "3.7% of the In sites (6.6×10²⁰ cm⁻³)", "note": "In HSE06, r²SCAN, TASK and LAK its effect on the Fermi level is uncertain.", "HSE06": 0.234, "r²SCAN": 0.237, "TASK": 0.264, "LAK": 0.254}, {"member": "6.25% of the In sites (1.1×10²¹ cm⁻³)", "note": "In TASK and LAK it mixes so much with the band that its mass is rough.", "HSE06": 0.253, "r²SCAN": 0.264, "TASK": 0.283, "LAK": 0.278}], "agreement": {"margin": 0.02, "all methods": {"on_each_member's_sign": {"agree": 4, "disagree": 0}, "on_each_pair's_order": {"agree": 0, "disagree": 0, "too_close_to_tell": 6}}, "TASK against r²SCAN": {"on_each_member's_sign": {"agree": 4, "disagree": 0}, "on_each_pair's_order": {"agree": 0, "disagree": 0, "too_close_to_tell": 6}, "mean_difference": 0.0275, "mean_absolute_difference_as_percent_of_the_mean_size": 11.1, "mean_absolute_difference_in_changes_between_members_as_percent_of_their_mean_size": null}, "LAK against r²SCAN": {"on_each_member's_sign": {"agree": 4, "disagree": 0}, "on_each_pair's_order": {"agree": 2, "disagree": 0, "too_close_to_tell": 4}, "mean_difference": 0.0148, "mean_absolute_difference_as_percent_of_the_mean_size": 6.0, "mean_absolute_difference_in_changes_between_members_as_percent_of_their_mean_size": null}, "HSE06 against r²SCAN": {"on_each_member's_sign": {"agree": 3, "disagree": 0}, "on_each_pair's_order": {"agree": 0, "disagree": 0, "too_close_to_tell": 3}, "mean_difference": -0.008, "mean_absolute_difference_as_percent_of_the_mean_size": 3.2, "mean_absolute_difference_in_changes_between_members_as_percent_of_their_mean_size": null}}}, {"quantity": "the electrons' optical mass over that of the undoped host's rigid bands with as many, less one, in %", "methods_and_checks": ["Plane-wave PAW calculations in VASP 6.6.1 (our patched build) of ordered supercells with the undoped lattice, on r²SCAN's structures (with rVV10 in a layered host), with no spin–orbit coupling. Our own script unfolds their bands onto the host's. Between two shapes of cell, for 120 donors and acceptors in r²SCAN, the dopant's effect on the Fermi level differed by a median of 0.006 eV (2% of its depth), and for one in ten by over 0.04 eV (9%). Its effect on the mass differed by under 4% of the mass for nine in ten."], "members": [{"member": "1.56% of the In sites (2.8×10²⁰ cm⁻³)", "note": "In r²SCAN, TASK and LAK its effect on the Fermi level is uncertain.", "r²SCAN": 5.0, "TASK": 8.0, "LAK": 6.0}, {"member": "3.12% of the In sites (5.6×10²⁰ cm⁻³)", "note": "In HSE06, r²SCAN, TASK and LAK its effect on the Fermi level is uncertain.", "HSE06": 3.0, "r²SCAN": 4.0, "TASK": 7.0, "LAK": 5.0}, {"member": "3.7% of the In sites (6.6×10²⁰ cm⁻³)", "note": "In HSE06, r²SCAN, TASK and LAK its effect on the Fermi level is uncertain.", "HSE06": 1.0, "r²SCAN": 0.0, "TASK": 0.0, "LAK": 1.0}, {"member": "6.25% of the In sites (1.1×10²¹ cm⁻³)", "note": "In TASK and LAK it mixes so much with the band that its mass is rough.", "HSE06": 3.0, "r²SCAN": 4.0, "TASK": 5.0, "LAK": 4.0}], "agreement": {"margin": 8.0, "all methods": {"on_each_member's_sign": {"agree": 0, "disagree": 0, "too_close_to_tell": 4}, "on_each_pair's_order": {"agree": 0, "disagree": 0, "too_close_to_tell": 6}}, "TASK against r²SCAN": {"on_each_member's_sign": {"agree": 0, "disagree": 0, "too_close_to_tell": 4}, "on_each_pair's_order": {"agree": 0, "disagree": 0, "too_close_to_tell": 6}, "mean_difference": 1.75, "mean_absolute_difference_as_percent_of_the_mean_size": null, "mean_absolute_difference_in_changes_between_members_as_percent_of_their_mean_size": null}, "LAK against r²SCAN": {"on_each_member's_sign": {"agree": 0, "disagree": 0, "too_close_to_tell": 4}, "on_each_pair's_order": {"agree": 0, "disagree": 0, "too_close_to_tell": 6}, "mean_difference": 0.75, "mean_absolute_difference_as_percent_of_the_mean_size": null, "mean_absolute_difference_in_changes_between_members_as_percent_of_their_mean_size": null}, "HSE06 against r²SCAN": {"on_each_member's_sign": {"agree": 0, "disagree": 0, "too_close_to_tell": 3}, "on_each_pair's_order": {"agree": 0, "disagree": 0, "too_close_to_tell": 3}, "mean_difference": -0.333, "mean_absolute_difference_as_percent_of_the_mean_size": null, "mean_absolute_difference_in_changes_between_members_as_percent_of_their_mean_size": null}}}, {"quantity": "the rise of the vertical absorption edge with electrons, at the undoped lattice, in eV", "methods_and_checks": ["Plane-wave PAW calculations in VASP 6.6.1 (our patched build) of ordered supercells with the undoped lattice, on r²SCAN's structures (with rVV10 in a layered host), with no spin–orbit coupling. Our own script unfolds their bands onto the host's. None of these functionals has the carriers' dynamical screening, which narrows a real doped crystal's gap, and only the hybrid has part of their exchange. The rise of the absorption edge, or of the Fermi level over the valence edge, missed our check: for 10 donors in oxides and GaN, HSE06's was always above the measured one, by a median of 0.24 eV, or 82%, and the meta-GGAs' by 0.23 to 0.29 eV. It had the right order in 39 of the 41 pairs of one lab's samples that differ by over 0.05 eV."], "members": [{"member": "1.56% of the In sites (2.8×10²⁰ cm⁻³)", "note": "In r²SCAN, TASK and LAK its effect on the Fermi level is uncertain.", "r²SCAN": 1.226, "TASK": 1.154, "LAK": 1.095}, {"member": "3.12% of the In sites (5.6×10²⁰ cm⁻³)", "note": "In HSE06, r²SCAN, TASK and LAK its effect on the Fermi level is uncertain.", "HSE06": 1.371, "r²SCAN": 1.327, "TASK": 1.256, "LAK": 1.189}, {"member": "3.7% of the In sites (6.6×10²⁰ cm⁻³)", "note": "In HSE06, r²SCAN, TASK and LAK its effect on the Fermi level is uncertain.", "HSE06": 1.404, "r²SCAN": 1.387, "TASK": 1.33, "LAK": 1.256}, {"member": "6.25% of the In sites (1.1×10²¹ cm⁻³)", "note": "In TASK and LAK it mixes so much with the band that its mass is rough.", "HSE06": 1.419, "r²SCAN": 1.389, "TASK": 1.26, "LAK": 1.227}], "agreement": {"margin": 0.03, "all methods": {"on_each_member's_sign": {"agree": 4, "disagree": 0}, "on_each_pair's_order": {"agree": 4, "disagree": 0, "too_close_to_tell": 2}}, "TASK against r²SCAN": {"on_each_member's_sign": {"agree": 4, "disagree": 0}, "on_each_pair's_order": {"agree": 4, "disagree": 0, "too_close_to_tell": 2}, "mean_difference": -0.0822, "mean_absolute_difference_as_percent_of_the_mean_size": 6.2, "mean_absolute_difference_in_changes_between_members_as_percent_of_their_mean_size": 39.5}, "LAK against r²SCAN": {"on_each_member's_sign": {"agree": 4, "disagree": 0}, "on_each_pair's_order": {"agree": 5, "disagree": 0, "too_close_to_tell": 1}, "mean_difference": -0.14, "mean_absolute_difference_as_percent_of_the_mean_size": 10.5, "mean_absolute_difference_in_changes_between_members_as_percent_of_their_mean_size": 18.2}, "HSE06 against r²SCAN": {"on_each_member's_sign": {"agree": 3, "disagree": 0}, "on_each_pair's_order": {"agree": 2, "disagree": 0, "too_close_to_tell": 1}, "mean_difference": 0.0303, "mean_absolute_difference_as_percent_of_the_mean_size": 2.2, "mean_absolute_difference_in_changes_between_members_as_percent_of_their_mean_size": 43.5}}}, {"quantity": "the change in the gap once the lattice is free, in eV", "methods_and_checks": ["Plane-wave PAW calculations in VASP 6.6.1 (our patched build) of ordered supercells with the undoped lattice, on r²SCAN's structures (with rVV10 in a layered host), with no spin–orbit coupling. Our own script unfolds their bands onto the host's. None of these functionals has the carriers' dynamical screening, which narrows a real doped crystal's gap, and only the hybrid has part of their exchange. The gap's narrowing by carriers missed our check: for Si in β-Ga₂O₃ and Zn in GaAs, HSE06 gave only about 12% of that inferred from measurements, and the meta-GGAs about 5%. For 11 isovalent dopants in tetrahedral hosts and In₂O₃, HSE06's change of gap, with the lattice free, always had the measured sign, and a median error of 0.02 eV, or 18% (15 to 34% in the meta-GGAs). It missed our check on the differences between one host's dopants. The array's shape matters. For 147 dopants in two shapes of cell, scaled to one concentration, r²SCAN's change of gap differed by a median of 0.012 eV (28% of it), and for one in ten by over 0.04 eV, or more than its own size. The edges are the host's own, at Γ and at Γ, and each is the mean of any states that the dopant splits, at one k-point of the cell. Its own states, a split-off one or another valley may lie further into the gap. To that is added the undoped host's change of gap, in r²SCAN, under the strain that would free the doped cell."], "members": [{"member": "3.12% of the In sites (5.6×10²⁰ cm⁻³)", "note": "In HSE06, r²SCAN, TASK and LAK its effect on the Fermi level is uncertain.", "HSE06": -0.107, "r²SCAN": -0.083, "TASK": -0.11, "LAK": -0.092}, {"member": "3.7% of the In sites (6.6×10²⁰ cm⁻³)", "note": "In HSE06, r²SCAN, TASK and LAK its effect on the Fermi level is uncertain.", "HSE06": -0.148, "r²SCAN": -0.108, "TASK": -0.145, "LAK": -0.121}, {"member": "6.25% of the In sites (1.1×10²¹ cm⁻³)", "note": "In TASK and LAK it mixes so much with the band that its mass is rough.", "HSE06": -0.187, "r²SCAN": -0.146, "TASK": -0.192, "LAK": -0.16}], "agreement": {"margin": 0.01, "all methods": {"on_each_member's_sign": {"agree": 3, "disagree": 0}, "on_each_pair's_order": {"agree": 3, "disagree": 0}}, "r²SCAN against HSE06": {"on_each_member's_sign": {"agree": 3, "disagree": 0}, "on_each_pair's_order": {"agree": 3, "disagree": 0}, "mean_difference": 0.035, "mean_absolute_difference_as_percent_of_the_mean_size": 23.8, "mean_absolute_difference_in_changes_between_members_as_percent_of_their_mean_size": 21.3}, "TASK against HSE06": {"on_each_member's_sign": {"agree": 3, "disagree": 0}, "on_each_pair's_order": {"agree": 3, "disagree": 0}, "mean_difference": -0.00167, "mean_absolute_difference_as_percent_of_the_mean_size": 2.5, "mean_absolute_difference_in_changes_between_members_as_percent_of_their_mean_size": 10.0}, "LAK against HSE06": {"on_each_member's_sign": {"agree": 3, "disagree": 0}, "on_each_pair's_order": {"agree": 3, "disagree": 0}, "mean_difference": 0.023, "mean_absolute_difference_as_percent_of_the_mean_size": 15.6, "mean_absolute_difference_in_changes_between_members_as_percent_of_their_mean_size": 15.0}}}, {"quantity": "the lattice's mean linear strain over the dopants' density, in Å³", "methods_and_checks": ["r²SCAN in VASP 6.6.1 (our patched build): the stress of an ordered supercell, relaxed at the undoped lattice, over the host's stiffness. Against measured lattices, for 17 dopants in Si, Ge, diamond, GaAs, GaSb and two oxides, the median error in the strain over the dopants' density was 0.25 Å³, or 9%, with every sign right, which passed our check. In those oxides, Nb's in SrTiO₃ was 1% too large, and Sn's in In₂O₃ 37% too small. It has no layered host. "], "members": [{"member": "3.12% of the In sites (5.6×10²⁰ cm⁻³)", "note": "In HSE06, r²SCAN, TASK and LAK its effect on the Fermi level is uncertain.", "r²SCAN": 3.27}, {"member": "3.7% of the In sites (6.6×10²⁰ cm⁻³)", "note": "In HSE06, r²SCAN, TASK and LAK its effect on the Fermi level is uncertain.", "r²SCAN": 3.17}, {"member": "6.25% of the In sites (1.1×10²¹ cm⁻³)", "note": "In TASK and LAK it mixes so much with the band that its mass is rough.", "r²SCAN": 3.12}]}]}